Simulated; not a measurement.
{"material": "HfO2 with Al on 6.25% of the cation sites and Mo on 3.12% of the cation sites, stress-free", "series": ["Fluorite oxides with 2 Al on cation sites and 1 Mo on cation sites, in a cell of 32 formula units, stress-free: the host changes", "HfO2 with 2 X on cation sites and 1 Mo on cation sites, in a cell of 32 formula units, stress-free: the element X changes", "HfO2 with 2n Al on cation sites and n Mo on cation sites, in a cell of 32 formula units, stress-free: the number n changes"], "method": "Plane-wave PAW DFT in our DFT code, with static nuclei, in a neutral periodic cell of 32 formula units, Hf29Al2MoO64. Structures were searched with the learned potential PET-MAD, which also proposed the steps, and relaxed on r²SCAN+rVV10's forces at the k-point (¼, ¼, ¼). Values in r²SCAN, PBEsol and LDA are each relaxed again in that functional, on its own lattice, and HSE06's are single points on the r²SCAN+rVV10 structures. Energies, gaps and charges are taken on four k-points that include Γ, after a search for lower electronic states, which also tries spin in the main method, and in the others if the gap is narrow. A gap is between the last filled and the first empty level there, a defect's included. The smooth cutoff is centred at 570 eV, or 510 eV in HSE06. The cell's edges are free and its angles held. The polar phase's long axis is a, its polar and spacer layers alternate along b, and its polar axis is c. Space groups are those of the pure oxides. The starting state was tested for a plateau by relaxing its atoms further, towards 0.001 eV/Å, and then its cell if they moved, and any fall of over 0.5 meV per formula unit was kept. The reversed states and any minimum on a route weren't tested so. The cations are in one fixed quasi-random arrangement. Coordinations are Hoppe's effective ones, with their weighted bond lengths. The dopants' and vacancies' sites aren't searched again in the reversed state, so it can differ in energy. Uniform reversal is a climbing elastic band on which the rows of anions along c are held in step, as is the ions' net shift along a and b. The atoms are otherwise free. A barrier is its top over the starting state. That top wasn't tested for a second unstable direction, so a lower way may lie beside it. The polarisation is half the charge that a reversal moves along c, by Berry phases. Those phases, and the images' and the reversed state's energies, are at (¼, ¼, ¼). The steepest slope is the field along c at which the band's own path would run downhill throughout. Nothing is relaxed in a field, so it only estimates the intrinsic coercive field. Real films switch by nuclei and moving walls, at lower fields. The free path holds no atoms, and its barrier depends on the cell's size. It was searched with PET-MAD, on which its way between the saddles rests. The other methods have only the saddle that is highest in the main one.", "known_errors": ["The checks against measurements give mean differences, for r²SCAN+rVV10 unless another method is named. Our marks were set beforehand. A value's is in brackets, and changes between compositions or stresses have to be within 50% of their size, with 80% going the right way.", "The polarisation by the tetragonal route, against spontaneous ones inferred from Y-doped HfO2 films: 12% off on 3 values (mark 20%). This met our marks.", "That polarisation, against √3 times the remanent one of (111) HfO2 films with Ce, Y or Zr: 2.1 times as large on 5 values (mark 20%); the changes are 46% off; 2 of 2 go the right way. This missed our marks. A remanent value counts only the part of a film that is polar and switches.", "The steepest slope of a uniform reversal's energy against its polarisation, on the route where it's least, against the coercive fields along c of (111) HfO2 films with Ce, Y or Zr: 7.7 times as large on 5 values (mark 50%). This missed our marks. Films switch by nuclei and moving walls.", "Barriers have no measured values. Other dopants weren't checked, nor the effects of vacancies or strain.", "VASP's r²SCAN+rVV10 differs by 4% on 22 barriers (of 74 meV per formula unit on average).", "In undoped crystals, on 24 barriers (of 106 meV per formula unit on average), the differences from the RPA are 5% for r²SCAN+rVV10, 7% for r²SCAN, 5% for PBEsol, 9% for LDA and 12% for HSE06.", "The free path is searched twice, the second time harder, and the lower sound one is kept. ", "Our DFT code warns that the Berry phases' mesh is coarse, but 2×2×4 k-points changed 15 polarisations by 0.3% at most.", "Another quasi-random arrangement of the dopants changed 48 uniform barriers by 11% on average, and 37 meV per formula unit at most."], "doubts": ["Some of these results are doubtful; see the notes after them."], "starting_state": {"r²SCAN+rVV10": {"a_b_c_A": [5.239, 4.984, 5.024], "volume_per_cation_site_A3": 32.8, "by_element": {"Al": {"coordination": 5.6, "bond_A": 1.962, "bader_charge_e": 2.6}, "Hf": {"coordination": 6.6, "bond_A": 2.123, "bader_charge_e": 2.73}, "Mo": {"coordination": 5.5, "bond_A": 1.921, "bader_charge_e": 2.86}, "O": {"coordination": 3.3, "bond_A": 2.102, "bader_charge_e": -1.36}}, "mean_anion_shifts_from_fluorite_A": {"tetragonal_along_a": 0.375, "polar_along_c": 0.252, "antipolar_along_c": 0.279}}, "gap_eV": {"r²SCAN+rVV10": 2.18, "HSE06": 3.19}}, "uniform_reversal": {"by the tetragonal structure": {"motion": "The threefold oxygens go back through their fluorite sites, and the same layers end polar.", "barrier_meV_per_formula_unit": {"r²SCAN+rVV10": 45.8, "r²SCAN": 40.8, "PBEsol": 47.1, "LDA": 48.3, "HSE06": 35.9}, "polarisation_uC_per_cm2": {"r²SCAN+rVV10": 48.4, "r²SCAN": 43.7, "PBEsol": 49.0, "LDA": 52.5}, "steepest_slope_as_a_field_there_and_back_MV_per_cm": {"r²SCAN+rVV10": [16.7, 11.4], "PBEsol": [19.1, 11.8], "LDA": [10.1, 13.5]}, "reversed_state's_energy_meV_per_formula_unit": {"r²SCAN+rVV10": 10.3, "r²SCAN": 10.6, "PBEsol": 9.6, "LDA": 9.7}, "no_field": "In r²SCAN the band takes another way, or is too irregular for one.", "r²SCAN+rVV10": {"tetragonal_minimum": "a distorted one, in which only 41% of the Hf and Zr that could have eight bonds keep them", "anions'_mean_travel_against_the_cations_A": 0.51, "effective_charge_of_an_anion_over_that_travel_e": -1.94, "images": {"charge_switched_uC_per_cm2": [0.0, 8.1, 16.6, 26.5, 33.3, 41.0, 46.3, 55.8, 70.7, 78.7, 88.1, 96.7], "energy_meV_per_formula_unit": [0.0, 7.5, 29.1, 27.1, 21.6, 17.9, 27.5, 40.3, 46.1, 41.8, 22.6, 10.3], "largest_force_left_eV_per_A": 0.05}}, "top": {"r²SCAN+rVV10": {"a_b_c_A": [5.255, 5.026, 5.028], "volume_per_cation_site_A3": 33.2, "by_element": {"Al": {"coordination": 4.0, "bond_A": 1.841, "bader_charge_e": 2.59}, "Hf": {"coordination": 6.2, "bond_A": 2.11, "bader_charge_e": 2.73}, "Mo": {"coordination": 4.7, "bond_A": 1.886, "bader_charge_e": 2.84}, "O": {"coordination": 3.0, "bond_A": 2.08, "bader_charge_e": -1.36}}, "mean_anion_shifts_from_fluorite_A": {"tetragonal_along_a": 0.361, "polar_along_c": -0.117, "antipolar_along_c": -0.124}}, "gap_eV": {"r²SCAN+rVV10": 2.42, "HSE06": 3.43}}}, "with the layers changing roles": {"motion": "The spacer layers turn polar as the polar ones turn into spacers. Halfway is the Pbcn structure, or the tetragonal one where the antipolar shift vanishes.", "barrier_meV_per_formula_unit": {"r²SCAN+rVV10": 46.9, "PBEsol": 47.7, "HSE06": 13.3}, "HSE06_along_the_band": {"about": "The r²SCAN+rVV10 top is image 4, where the start is 0. HSE06 was run on each inner image whose r²SCAN+rVV10 energy over the start is positive and exceeds 80% of HSE06's at that top, and its highest counts as its top. Its own path wasn't relaxed.", "energy_by_image_meV_per_formula_unit": {"1": 0.5, "2": 9.7, "3": 13.3, "4": 8.9, "5": -9.6, "6": -25.0, "7": -19.1, "8": -2.9, "9": 8.1, "10": 12.5, "11": 6.7}}, "polarisation_uC_per_cm2": {"r²SCAN": 40.8, "PBEsol": 46.6, "LDA": 52.1}, "steepest_slope_as_a_field_there_and_back_MV_per_cm": {"r²SCAN+rVV10": [10.0, 10.0], "r²SCAN": [11.2, 14.2], "PBEsol": [9.8, 10.5], "LDA": [15.1, 13.6]}, "reversed_state's_energy_meV_per_formula_unit": {"r²SCAN+rVV10": 10.6, "r²SCAN": 7.8, "PBEsol": 10.5, "LDA": 11.0}, "antipolar_shift_near_halfway_A": {"r²SCAN+rVV10": 0.38, "r²SCAN": 0.38, "PBEsol": 0.38, "LDA": 0.35}, "r²SCAN+rVV10": {"anions'_mean_travel_against_the_cations_A": 0.486, "effective_charge_of_an_anion_over_that_travel_e": -1.94, "images": {"charge_switched_uC_per_cm2": [0.0, 9.7, 19.9, 28.2, 34.0, 41.5, 45.5, 51.0, 56.3, 61.7, 72.4, 82.8, 91.8], "energy_meV_per_formula_unit": [0.0, 9.6, 29.8, 43.6, 47.0, 39.8, 31.7, 34.6, 43.2, 46.6, 37.2, 19.7, 10.6], "largest_force_left_eV_per_A": 0.05}}, "top": {"r²SCAN+rVV10": {"a_b_c_A": [5.488, 4.952, 5.087], "volume_per_cation_site_A3": 34.57, "by_element": {"Al": {"coordination": 5.8, "bond_A": 1.944, "bader_charge_e": 2.6}, "Hf": {"coordination": 5.8, "bond_A": 2.082, "bader_charge_e": 2.73}, "Mo": {"coordination": 5.4, "bond_A": 1.889, "bader_charge_e": 2.91}, "O": {"coordination": 2.8, "bond_A": 2.061, "bader_charge_e": -1.36}}, "mean_anion_shifts_from_fluorite_A": {"tetragonal_along_a": 0.491, "polar_along_c": 0.082, "antipolar_along_c": 0.318}}, "gap_eV": {"r²SCAN+rVV10": 2.43, "HSE06": 3.43}}}, "across the cation planes": {"motion": "The threefold oxygens go on through a plane of cations, by the Pbcm structure. That moves charge the opposite way to the other two routes.", "barrier_meV_per_formula_unit": {"r²SCAN+rVV10": 159.7, "r²SCAN": 172.7, "PBEsol": 159.7, "LDA": 155.4, "HSE06": 186.8}, "polarisation_uC_per_cm2": {"r²SCAN+rVV10": 76.9, "r²SCAN": 80.7, "PBEsol": 76.3, "LDA": 73.0}, "steepest_slope_as_a_field_there_and_back_MV_per_cm": {"r²SCAN+rVV10": [16.0, 15.3], "r²SCAN": [16.7, 16.0], "PBEsol": [16.4, 15.2], "LDA": [16.8, 15.2]}, "reversed_state's_energy_meV_per_formula_unit": {"r²SCAN+rVV10": 10.6, "r²SCAN": 7.8, "PBEsol": 10.5, "LDA": 11.3}, "r²SCAN+rVV10": {"anions'_mean_travel_against_the_cations_A": 0.771, "effective_charge_of_an_anion_over_that_travel_e": -2.04, "images": {"charge_switched_uC_per_cm2": [0.0, 8.9, 21.2, 36.8, 54.2, 72.4, 96.3, 116.2, 131.9, 144.4, 153.8], "energy_meV_per_formula_unit": [0.0, 10.1, 45.6, 95.7, 142.1, 159.7, 136.9, 100.0, 56.7, 20.6, 10.6], "largest_force_left_eV_per_A": 0.06}}, "top": {"r²SCAN+rVV10": {"a_b_c_A": [5.234, 4.931, 4.966], "volume_per_cation_site_A3": 32.04, "by_element": {"Al": {"coordination": 5.1, "bond_A": 1.917, "bader_charge_e": 2.59}, "Hf": {"coordination": 6.2, "bond_A": 2.115, "bader_charge_e": 2.72}, "Mo": {"coordination": 5.5, "bond_A": 1.912, "bader_charge_e": 2.84}, "O": {"coordination": 3.0, "bond_A": 2.078, "bader_charge_e": -1.36}}, "mean_anion_shifts_from_fluorite_A": {"tetragonal_along_a": 0.364, "polar_along_c": 0.602, "antipolar_along_c": 0.625}}, "gap_eV": {"r²SCAN+rVV10": 2.22, "HSE06": 3.22}}}}, "easiest_uniform_route": {"r²SCAN+rVV10": "by the tetragonal structure or with the layers changing roles (within 2 meV)", "PBEsol": "by the tetragonal structure or with the layers changing roles (within 2 meV)", "LDA": "by the tetragonal structure", "HSE06": "with the layers changing roles"}, "lowest_free_path_found": {"search": "PET-MAD relaxed 14 paths, towards 3 reversed states. The one that was kept, by its r²SCAN+rVV10 top, began as the route by the tetragonal structure, taken as a moving front. It has 1 high summit in PET-MAD, of which r²SCAN+rVV10 refined 1.", "barrier_meV_per_formula_unit": {"r²SCAN+rVV10": 36.1, "PBEsol": 35.8, "LDA": 39.7}, "PET-MAD": {"deepest_well_on_the_way_under_both_polar_states_meV_per_formula_unit": 5}, "r²SCAN+rVV10": {"barrier_eV_per_cell": 1.16, "barrier_over_the_lowest_uniform_one": 0.79, "rows_of_oxygen_at_the_top": {"under a fifth of the way": 0, "on their way": 6, "over four fifths of the way": 2}}, "top": {"r²SCAN+rVV10": {"a_b_c_A": [5.24, 5.028, 5.033], "volume_per_cation_site_A3": 33.15, "by_element": {"Al": {"coordination": 4.3, "bond_A": 1.846, "bader_charge_e": 2.59}, "Hf": {"coordination": 6.3, "bond_A": 2.114, "bader_charge_e": 2.73}, "Mo": {"coordination": 4.7, "bond_A": 1.875, "bader_charge_e": 2.84}, "O": {"coordination": 3.0, "bond_A": 2.081, "bader_charge_e": -1.36}}, "mean_anion_shifts_from_fluorite_A": {"tetragonal_along_a": 0.353, "polar_along_c": -0.111, "antipolar_along_c": -0.108}}, "gap_eV": {"r²SCAN+rVV10": 2.53, "HSE06": 3.54}}}, "changes": {"from": "HfO2, stress-free", "the barrier to uniform reversal by the tetragonal structure, in meV per formula unit": {"r²SCAN+rVV10": -39.8, "r²SCAN": -43.8, "PBEsol": -32.7, "LDA": -30.6, "HSE06": -44.3, "methods_agree_on_the_sign": "yes"}, "the barrier to uniform reversal with the layers changing roles, in meV per formula unit": {"HSE06": -38.7, "methods_agree_on_the_sign": "yes"}, "the barrier to uniform reversal across the cation planes, in meV per formula unit": {"r²SCAN+rVV10": -8.0, "r²SCAN": -9.3, "PBEsol": -10.8, "LDA": -10.8, "HSE06": -13.3, "methods_agree_on_the_sign": "yes"}, "the barrier on the lowest free path found, in meV per formula unit": {"r²SCAN+rVV10": -24.8, "PBEsol": -24.2, "LDA": -20.0, "methods_agree_on_the_sign": "yes", "note": "The two paths lead to different reversed states, by different routes, which the methods can rank differently."}, "the polarisation that reverses by the tetragonal structure, in μC/cm²": {"r²SCAN+rVV10": -5.5, "r²SCAN": -8.5, "PBEsol": -5.4, "LDA": -4.4, "methods_agree_on_the_sign": "yes"}, "the polarisation that reverses across the cation planes, in μC/cm²": {"r²SCAN+rVV10": 8.7, "r²SCAN": 11.4, "PBEsol": 8.6, "LDA": 5.6, "methods_agree_on_the_sign": "yes"}}, "r²SCAN+rVV10_structure_at_the_top_by_the_tetragonal_structure": {"cell_A": [[10.509, 0.0, 0.0], [0.0, 10.052, 0.0], [0.0, 0.0, 10.056]], "fractional_positions": {"Al": "0.9976 0.9916 0.0190; 0.4998 0.5040 0.5177", "Hf": "0.9860 0.0074 0.5262; 0.9936 0.2298 0.2584; 0.0047 0.2369 0.7875; 0.9975 0.4925 0.0215; 0.9882 0.5061 0.5280; 0.0043 0.7566 0.2625; 0.0059 0.7522 0.7862; 0.2665 0.0104 0.2766; 0.2617 0.9977 0.7792; 0.2407 0.2432 0.0318; 0.2317 0.2367 0.5377; 0.2529 0.4966 0.7745; 0.2487 0.7502 0.0226; 0.2274 0.7450 0.5226; 0.4924 0.0061 0.0216; 0.4917 0.0027 0.5259; 0.5118 0.2527 0.2842; 0.4953 0.2611 0.7611; 0.4934 0.5088 0.0212; 0.5180 0.7427 0.2818; 0.4960 0.7379 0.7581; 0.7612 0.9937 0.2677; 0.7554 0.0129 0.7765; 0.7235 0.2506 0.0178; 0.7389 0.2485 0.5256; 0.7729 0.4990 0.2763; 0.7614 0.5135 0.7776; 0.7300 0.7515 0.0228; 0.7417 0.7453 0.5313", "Mo": "0.2637 0.5112 0.2818", "O": "0.1529 0.1237 0.1632; 0.0988 0.1333 0.4063; 0.1377 0.1060 0.6584; 0.0958 0.1055 0.9167; 0.0853 0.3536 0.1278; 0.1903 0.3853 0.3798; 0.0784 0.3523 0.6251; 0.1553 0.3551 0.8808; 0.1666 0.6111 0.1515; 0.1015 0.6183 0.3893; 0.1444 0.6061 0.6416; 0.1036 0.6115 0.8984; 0.0823 0.8570 0.1056; 0.1646 0.8671 0.3703; 0.0769 0.8515 0.6191; 0.1702 0.8465 0.8631; 0.4008 0.1462 0.1486; 0.3542 0.1496 0.4004; 0.3881 0.1216 0.6507; 0.3450 0.1311 0.9012; 0.3251 0.4075 0.1398; 0.4271 0.4215 0.3709; 0.3319 0.3638 0.6476; 0.4022 0.3877 0.8894; 0.4057 0.6485 0.1385; 0.3397 0.6489 0.3755; 0.4004 0.6120 0.6272; 0.3511 0.6342 0.8863; 0.3298 0.9071 0.1138; 0.4206 0.8983 0.3671; 0.3357 0.8761 0.6247; 0.4167 0.8889 0.8716; 0.6492 0.1198 0.1538; 0.6020 0.1177 0.4071; 0.6391 0.1288 0.6571; 0.5897 0.1351 0.9018; 0.5765 0.3616 0.1228; 0.6744 0.3523 0.3644; 0.5732 0.3688 0.6071; 0.6511 0.3775 0.8731; 0.6534 0.6147 0.1550; 0.5982 0.6135 0.4158; 0.6481 0.6287 0.6617; 0.5979 0.6310 0.9014; 0.5868 0.8664 0.1341; 0.6672 0.8554 0.3788; 0.5857 0.8657 0.6295; 0.6613 0.8827 0.8898; 0.9079 0.0920 0.1399; 0.8483 0.1334 0.3922; 0.8913 0.1441 0.6454; 0.8425 0.1529 0.8910; 0.8398 0.3637 0.1336; 0.9292 0.3877 0.3752; 0.8245 0.4053 0.6183; 0.9101 0.3969 0.8705; 0.9151 0.6044 0.1618; 0.8531 0.6330 0.4062; 0.8963 0.6412 0.6560; 0.8546 0.6434 0.9076; 0.8401 0.8510 0.1459; 0.9181 0.8947 0.3747; 0.8301 0.9022 0.6227; 0.9192 0.9074 0.8787"}}, "notes_on_the_results": {"doubts": ["The free path's top lies at 0.60 eV a cell in PET-MAD and 1.16 in r²SCAN+rVV10, where an atom has moved 0.22 Å from the path. So the search is a poor guide here, and it wasn't tested that this saddle still joins the two states."]}, "run_times": ["tighter r²SCAN+rVV10 relaxations of the phases in our DFT code, 14 runs (96 atoms): 64 to 123 s each on 8 vCPUs (AMD EPYC 9755).", "one route's r²SCAN+rVV10 relaxations and elastic bands in our DFT code, with starts and steps from PET-MAD, 4 runs (96 atoms): 1,183 to 2,590 s each on 8 vCPUs (AMD EPYC 9755).", "a search for paths with PET-MAD, and its r²SCAN+rVV10 saddles in our DFT code, 2 runs (96 atoms): 971 to 1,425 s each on 16 vCPUs (Intel Xeon 6975P-C).", "r²SCAN+rVV10 single points in our DFT code, with a search for lower electronic states and Bader charges (96 atoms): 2,203 s on 8 vCPUs (AMD EPYC 9755).", "the phases, bands and saddle relaxed again in r²SCAN, in our DFT code, with steps from PET-MAD (96 atoms): 2,675 s on 8 vCPUs (AMD EPYC 9755).", "tighter r²SCAN relaxations of the phases in our DFT code (96 atoms): 447 s on 8 vCPUs (AMD EPYC 9755).", "r²SCAN single points in our DFT code, with a search for lower electronic states (96 atoms): 1,105 s on 8 vCPUs (AMD EPYC 9755).", "the phases, bands and saddle relaxed again in PBEsol, in our DFT code, with steps from PET-MAD (96 atoms): 1,852 s on 8 vCPUs (AMD EPYC 9755).", "tighter PBEsol relaxations of the phases in our DFT code (96 atoms): 310 s on 8 vCPUs (AMD EPYC 9755).", "PBEsol single points in our DFT code, with a search for lower electronic states (96 atoms): 275 s on 8 vCPUs (AMD EPYC 9755).", "the phases, bands and saddle relaxed again in LDA, in our DFT code, with steps from PET-MAD (96 atoms): 3,077 s on 8 vCPUs (AMD EPYC 9755).", "tighter LDA relaxations of the phases in our DFT code (96 atoms): 397 s on 8 vCPUs (AMD EPYC 9755).", "LDA single points in our DFT code, with a search for lower electronic states (96 atoms): 323 s on 8 vCPUs (AMD EPYC 9755).", "HSE06 single points in our DFT code, with a search for lower electronic states, 2 runs (96 atoms): 79 to 115 s each on one H100.", "r²SCAN+rVV10 single points in our DFT code, with a search for lower electronic states and Berry phases (96 atoms): 3,122 s on 8 vCPUs (AMD EPYC 9755).", "r²SCAN single points in our DFT code, with a search for lower electronic states and Berry phases (96 atoms): 3,189 s on 8 vCPUs (AMD EPYC 9755).", "PBEsol single points in our DFT code, with a search for lower electronic states and Berry phases (96 atoms): 882 s on 8 vCPUs (AMD EPYC 9755).", "LDA single points in our DFT code, with a search for lower electronic states and Berry phases (96 atoms): 676 s on 8 vCPUs (AMD EPYC 9755).", "r²SCAN+rVV10 single points in our DFT code, with a search for lower electronic states, 2 runs (96 atoms): 375 to 383 s each on 8 vCPUs (AMD EPYC 9755, Intel Xeon 6975P-C)."]}